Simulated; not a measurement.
{"formula": "La2Bi2Ti3O12", "space_group": "Fmm2", "property": "Seebeck coefficient against doping and temperature", "of": {"carriers": "holes"}, "method": {"name": "Boltzmann equation at a constant relaxation time, on r²SCAN's bands with spin–orbit coupling", "program": "The DFT code and BoltzTraP2 26.3.1", "known_error": "In our only tests with gaps over 1 eV in r²SCAN, on three oxides and TiCoSb, whose gaps reach 2.2 eV, it fell short of all 14 measured coefficients, typically by a third. Our checks add no k-points between the lines that a note describes, so a value can occasionally be off by several times what they show, above all where many bands cross near an edge, as in a supercell."}, "notes": ["Each mass is that of one parabolic band with as many holes and the same conductivity or Seebeck coefficient.", "While one sign of carrier conducts, the coefficient depends on how the relaxation time changes with energy, and not on its length. The second set of values has scattering in proportion to the density of states, which in doped crystals missed measurements by more, nearly always falling short, and sometimes had the wrong sign.", "Doping only moves the Fermi level in the static crystal's bands, which is crude at 10²¹ per cm³. Phonon drag and polarons are left out, and whether the crystal can be so doped or so heated isn't calculated."], "caution": "Some of these results are doubtful; see the notes after them.", "values": {"net_doping_per_cm3": [1e+18, 1e+19, 1e+20, 1e+21], "seebeck_coefficient_microvolt_per_K": {"300 K": [699, 501, 308, 154], "600 K": [806, 608, 411, 220], "900 K": [844, 646, 448, 251]}, "seebeck_coefficient_with_scattering_by_density_of_states_microvolt_per_K": {"300 K": [624, 426, 230, 78], "600 K": [742, 544, 348, 173], "900 K": [802, 604, 407, 218]}, "seebeck_coefficient_by_axis_microvolt_per_K": {"a": {"300 K": [697, 499, 307, 154], "600 K": [805, 607, 410, 220], "900 K": [843, 645, 446, 250]}, "b": {"300 K": [731, 534, 344, 172], "600 K": [837, 639, 441, 248], "900 K": [null, null, null, null]}, "c": {"300 K": [699, 502, 309, 154], "600 K": [806, 608, 411, 220], "900 K": [844, 646, 447, 250]}}, "conductivity_over_relaxation_time_1e18_per_ohm_m_s": {"300 K": [0.011, 0.11, 1.1, 9.9], "600 K": [0.0095, 0.095, 0.95, 9.1], "900 K": [0.0085, 0.085, 0.85, 8.3]}, "conductivity_over_relaxation_time_by_axis_1e18_per_ohm_m_s": {"a": {"300 K": [0.017, 0.17, 1.7, 15], "600 K": [0.014, 0.14, 1.4, 14], "900 K": [0.013, 0.13, 1.3, 12]}, "b": {"300 K": [0.00033, 0.0033, 0.033, 0.37], "600 K": [0.00036, 0.0036, 0.036, 0.37], "900 K": [null, null, null, null]}, "c": {"300 K": [0.016, 0.16, 1.6, 14], "600 K": [0.014, 0.14, 1.4, 13], "900 K": [0.012, 0.12, 1.2, 12]}}, "fermi_level_below_the_valence_band_top_eV": {"300 K": [-0.14, -0.08, -0.02, 0.06], "600 K": [-0.35, -0.23, -0.11, 0.02], "900 K": [-0.58, -0.4, -0.22, -0.03]}, "conductivity_mass_in_electron_masses": {"300 K": [2.5, 2.5, 2.6, 2.8], "600 K": [3.0, 3.0, 3.0, 3.1], "900 K": [3.3, 3.3, 3.3, 3.4]}, "seebeck_mass_in_electron_masses": {"300 K": [4.9, 4.9, 5.0, 6.3], "600 K": [5.6, 5.6, 5.7, 5.7], "900 K": [5.0, 5.0, 5.0, 4.9]}, "highest_power_factor_over_relaxation_time_1e10_W_per_m_K2_s": {"300 K": 24, "600 K": 44, "900 K": 52}, "doping_at_that_power_factor_per_cm3": {"300 K": 1e+21, "600 K": 1e+21, "900 K": 1e+21}, "seebeck_coefficient_at_that_power_factor_microvolt_per_K": {"300 K": 154, "600 K": 220, "900 K": 251}, "gap_of_these_bands_eV": 2.55}, "structure": {"cell": {"a": 5.429, "b": 33.075, "c": 5.439}, "sites": [["La", "8c", 0, 0.0651, 0], ["Bi", "8c", 0, 0.2115, 0.0832], ["Ti", "4a", 0, 0, 0.4989], ["Ti", "8c", 0, 0.1274, 0.5019], ["O", "8b", 0.25, 0.25, 0.2968], ["O", "8c", 0, 0.0583, 0.4973], ["O", "8c", 0, 0.181, 0.4877], ["O", "8d", 0.2509, 0, 0.7464], ["O", "16e", 0.2497, 0.115, 0.2479]], "relaxed_in": "r²SCAN", "starting_structure": "a calculated one from the Alexandria database"}, "ground_state": {"method": "r²SCAN", "program": "dft", "energy_above_hull_meV_per_atom": 0, "magnetic_order": "none"}, "notes_on_the_results": {"notes": ["The bands have a gap of 2.55 eV, against a gap of 2.54 eV without spin–orbit coupling. r²SCAN puts empty f bands too low and filled ones too high, so these results would be unreliable if the narrow f bands of La lay near a band edge, which this calculation doesn't tell.", "The sums count the calculated bands' states within 1.2 eV of the band edges, with BoltzTraP2's limit on the Fermi function's argument (fd._FD_XMAX) set to 60. For the second set, our script finds the mean squared velocity at each energy in bins of 0.005 meV, on up to eight randomly shifted k-meshes.", "BoltzTraP2 interpolated the bands from 788 k-points that symmetry leaves distinct, and misses further points near the edges by about 1 meV. The crystal's lattice planes lie up to 16.5 Å apart, so each k-point near a band edge was put on a line of 16 across the zone, at right angles to those planes. As a check, the sums were repeated with lines of half as many, and with a Fourier series that is smoother from one line to the next, each time with other random shifts. That changes the given tables of Seebeck coefficients and conductivities by 5% or less, with a coefficient's size taken as at least 86 μV/K and at most 500. Any that it changes by over 5%, or doesn't give, is null, as is an axis's coefficient wherever its conductivity is. So is any mass or power factor that rests on one, or itself changes by over 10%, or whose best doping isn't settled.", "The values without an axis are for grains of all orientations side by side. It can conduct under 5% as well along b as it does at best, so the coefficient there is of little use.", "The highest power factor is sought among the dopings of 10¹⁷ to 10²¹ per cm³ that give the coefficient the carriers' own sign, and leave the Fermi level within 0.5 eV of the gap. At 300, 600 and 900 K it is still rising at one of those limits.", "The remaining notes are on the crystal's structure and ground state.", "Without spin–orbit coupling, a wide gap in r²SCAN of an oxide of Bi is typically within about 10% of the measured edge of absorption."]}, "run_times": {"this_property": ["r²SCAN+SOC single point with band energies, 3 runs (19 atoms, 49 k-points): from 41 s (bands at 49 k-points) to 97 s (bands at 155 k-points) on 16 vCPUs (AMD EPYC), summing to 3.1 min.", "r²SCAN+SOC single point with band energies, 3 runs (19 atoms, 49 k-points): from 2.7 min (bands at 191 k-points) to 7.3 min (bands at 190 k-points) on 16 vCPUs (Intel Xeon), summing to 13 min.", "BoltzTraP2, band interpolation and Boltzmann transport, 3 runs (19 atoms, 38 bands): from 39 s (432 irreducible k-points) to 64 s (788 irreducible k-points) on 4 vCPUs (AMD EPYC), summing to 2.6 min.", "Together these used 4.4 vCPU-hours."]}}